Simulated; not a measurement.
{"formula": "Sr5MgZn4", "space_group": "P4/mmm", "property": "optical response and colour of a metal", "method": {"name": "r²SCAN", "program": "dft", "known_error": "In our tests on 21 metals, its reflectance near 633 nm missed the measured one by 4 percentage points in the median, but by 19 to 28 in copper, TiN and AuAl₂, and in an earlier test by 38 in VN."}, "notes": ["The spectrum is that of independent particles, without local fields or spin–orbit coupling. The free electrons' damping isn't calculated, but taken as 0.1 eV. The transitions between bands are smeared by 0.1 eV, and their lifetimes, which would smooth peaks and dips, are left out.", "A reflectance is a flat surface's at normal incidence, and the colour is that of its mirror reflection in daylight. They and ε are means over polarisations. The film is free-standing and has that mean ε, and the sunlight is AM1.5G. The sphere is far smaller than the wavelength, and a value for a range is a mean over photon energy. The dip is the lowest clear local minimum from 390 to 750 nm, and its place is only rough.", "The lowest plasmon is taken as the first energy at which ε₁ rises through zero with an ε₂ under 2, or under 5 if that zero is sharp. The strongest peak of energy loss can lie far higher. Over 8 eV ε₁ often grazes zero, so the plasmon can be many eV wide, and another zero could have counted. Its energy hasn't been tested against measurement."], "structure": {"cell": {"a": 3.905, "c": 20.126}, "sites": [["Sr", "1a", 0, 0, 0], ["Sr", "2g", 0, 0, 0.1924], ["Sr", "2g", 0, 0, 0.3826], ["Mg", "1d", 0.5, 0.5, 0.5], ["Zn", "2h", 0.5, 0.5, 0.0956], ["Zn", "2h", 0.5, 0.5, 0.2899]], "relaxed_in": "r²SCAN", "starting_structure": "a calculated one from the Alexandria database"}, "values": {"unscreened_plasma_energy_of_free_electrons_eV": 4.42, "least_unscreened_plasma_energy_over_polarisations_eV": 4.31, "polarisation_of_plasmon_and_onset": "none, as they are those of the mean ε", "lowest_plasmon_eV": 9.3, "interband_onset_eV": null, "reflectance_percent": {"450 nm": 61, "550 nm": 62, "633 nm": 59, "650 nm": 58}, "permittivity_at_633_nm": {"ε1": -6.4, "ε2": 12}, "dip_in_reflectance": {"wavelength_nm": 650, "reflectance_percent": 58}, "interband_ε2": {"0.5 eV": 71, "0.75 eV": 37, "1 eV": 17, "1.25 eV": 10, "1.5 eV": 10, "2 eV": 11, "3 eV": 4.2, "5 eV": 3.7}, "plasmonic_quality_−ε1/ε2_at_633_nm": 0.56, "colour_CIELAB": {"L*": 83, "a*": -2, "b*": 1, "C*": 2}, "sunlight_absorbed_by_an_opaque_piece_percent": 32, "daylight_through_a_10_nm_film_percent": 39, "width_of_hyperbolic_range_eV": 0.0, "absorption_of_a_small_sphere_in_water_um2_per_um3": {"400 to 700 nm": 38, "700 to 1350 nm": 7.5}, "mean_interband_ε2_from_800_to_2500_nm": 26}, "ground_state": {"method": "r²SCAN", "program": "dft", "energy_above_hull_meV_per_atom": 39, "magnetic_order": "none"}, "notes_on_the_results": {"notes": ["The free electrons' plasma energy is 4.42 eV (4.5 across c and 4.3 along c). With the transitions between bands, the lowest plasmon lies at 9.30 eV, where the mean ε₁ rises through zero and ε₂, with the free electrons' part, is 0.49.", "Up to 8 eV, the mean ε₂ of the transitions between bands has local peaks of 4.2 at 4.5 eV and 1.7 at 7.3 eV. It is already over 1 at 0.3 eV, the lowest energy that is looked at, so no onset is given. A clear window, in which it stays under 1 just above the plasmon, is looked for only where the plasmon lies under 5 eV.", "At 633 nm, depending on the polarisation, it reflects 58% across c and 61% along c, a contrast of 3 points.", "Between 0.5 and 5 eV, a small sphere of it in water absorbs with its most prominent peak at 3.32 eV, where its cross-section for each volume is 95 μm² per μm³ and ε is −3.2 + 3.2i for the polarisation that absorbs most. By 5 eV that cross-section has risen further, to 129. The sphere's plasmon needs ε₁ near −3.5 and a small ε₂."]}, "run_times": {"this_property": ["r²SCAN single point with independent-particle optics (10 atoms, 256 k-points, 128-point k-mesh for the optics, 166 bands, k·p interpolation between the k-points): 1.7 min on 4 vCPUs (AMD EPYC)."]}}